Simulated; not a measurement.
{"formula": "CuZnP2O7", "space_group": "P-1", "property": "band gap", "method": {"name": "HSE06, without phonons or spin–orbit coupling", "program": "dft", "known_error": "In our tests on nine magnetic oxides of copper, HSE06's gap was always wider than the measured one, by 1.4 eV on average."}, "notes": ["Whether the gap is direct is judged in the zone of the magnetic cell, which is twice as large as the crystal's primitive cell and folds its bands.", "Excitations within a partly filled d shell can absorb light far below this gap.", "The remaining notes are on the crystal's structure and ground state.", "r²SCAN can choose the wrong magnetic order, or give one to a crystal that really has none."], "caution": "The crystal's structure or ground state is in some doubt; see the notes after the results.", "values": {"band_gap_eV": 4.16, "gap_type": "indirect, but nearly direct", "least_direct_gap_eV": 4.19, "sizes_of_the_largest_moments_within_atomic_spheres_μB": {"Cu": 0.79}}, "structure": {"cell": {"a": 5.367, "b": 6.313, "c": 7.467, "alpha": 98.64, "beta": 88.46, "gamma": 108.08}, "sites": [["Cu", "2i", 0.2231, 0.1591, 0.3219], ["Zn", "2i", 0.1741, 0.6576, 0.8542], ["P", "2i", 0.273, 0.1973, 0.8805], ["P", "2i", 0.3198, 0.6896, 0.4092], ["O", "2i", 0.1028, 0.9516, 0.8219], ["O", "2i", 0.1039, 0.3505, 0.9265], ["O", "2i", 0.145, 0.4516, 0.333], ["O", "2i", 0.1959, 0.8687, 0.3915], ["O", "2i", 0.414, 0.6969, 0.6032], ["O", "2i", 0.4154, 0.2727, 0.7006], ["O", "2i", 0.4662, 0.2153, 0.0284]], "relaxed_in": "r²SCAN", "starting_structure": "a calculated one from the Materials Project"}, "ground_state": {"method": "r²SCAN", "program": "dft", "energy_above_hull_meV_per_atom": 0, "band_gap_eV": 1.72, "magnetic_order": "antiferromagnetic"}, "notes_on_the_results": {"notes": ["The remaining notes are on the crystal's structure and ground state.", "The crystal's relaxation moved far from the starting structure."]}, "run_times": {"this_property": ["HSE06 single point with band energies (44 atoms, 18 k-points, bands at 6 k-points, spin-polarised): 2.1 min on 32 vCPUs (Intel Xeon)."]}}